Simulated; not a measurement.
{"formula": "BaAuSnGe2", "space_group": "I4mm", "property": "orbital make-up of the electronic states", "method": {"name": "r²SCAN, with Löwdin's projections of the states", "program": "our DFT code", "known_error": "In our tests on 61 crystals, our DFT code and VASP agreed within 0.05 eV on a centre and 1 point on a share nine times in ten, but another choice of orbitals often changes a share by 10 to 60% of itself, and typically moves a centre by 0.1 eV, or by 0.3 for an early metal's d and 0.7 for a metal's p."}, "notes": ["Our DFT code projects the states on free atoms' orbitals, made orthogonal by Löwdin's method, and our own script averages over energy, so counts and shares are approximate.", "A shell's centre is the mean energy of the middle 80% of its filled states, over all its element's atoms, and its marks are the means around their 10% and 90% points. Its count includes its share of the bonds, so a formally empty shell has one too.", "Energies are from the Fermi level, and states are counted down to −12 eV, or −17 for Ba 5p, Sn 5s, Sn 5p, Ge 4s and Ge 4p. A shell may have gaps between its marks, so its centre is a mean and needn't be a level. Weight in a distant band can pull a mark far out, and the centre too.", "Densities of states are of both spins, and are converged to about 5%, except beside narrow peaks and in dips. Those at the Fermi level are averaged over about 0.1 eV, so beside a steep edge they take in its tail.", "The rest of the states lies in shells that aren't named, such as most elements' outer s, or in no orbital, as between the atoms. Most metals' empty p shells aren't projected on, so their neighbours' counts and shares take in part of that weight.", "The empty d shell of Ba is projected on for the shares, and not for the counts.", "The d shell of Ba is wide enough to take in part of the neighbours' states, so its weight at the Fermi level can be too high.", "These states are calculated without spin–orbit coupling, which would split Au 5d, Ba 5p and Sn 5p."], "structure": {"cell": {"a": 4.828, "c": 10.641}, "sites": [["Ba", "2a", 0, 0, 0], ["Au", "2a", 0, 0, 0.3533], ["Sn", "2a", 0, 0, 0.6146], ["Ge", "4b", 0, 0.5, 0.2534]], "relaxed_in": "r²SCAN", "starting_structure": "a calculated one from the Open Quantum Materials Database"}, "values": {"filled_shells": {"Ba 5p": {"electrons_per_atom": 6.0, "centre_eV": -14.04, "lower_mark_eV": -14.2, "upper_mark_eV": -13.3}, "Au 5d": {"electrons_per_atom": 9.6, "centre_eV": -5.27, "lower_mark_eV": -6.3, "upper_mark_eV": -3.9}, "Sn 5s": {"electrons_per_atom": 1.5, "centre_eV": -7.57, "lower_mark_eV": -10.7, "upper_mark_eV": -3.1}, "Sn 5p": {"electrons_per_atom": 2.9, "centre_eV": -3.36, "lower_mark_eV": -9.0, "upper_mark_eV": -0.8}, "Ge 4s": {"electrons_per_atom": 1.7, "centre_eV": -8.27, "lower_mark_eV": -10.8, "upper_mark_eV": -2.6}, "Ge 4p": {"electrons_per_atom": 3.0, "centre_eV": -3.14, "lower_mark_eV": -7.6, "upper_mark_eV": -0.7}}, "states_at_the_fermi_level_per_eV_per_atom": 0.24, "mean_states_per_eV_per_atom_in_ranges_from_the_fermi_level": {"−1.5 to 0 eV": 0.37, "−0.3 to 0 eV": 0.27, "0 to 0.3 eV": 0.25, "0 to 1.5 eV": 0.34}, "shares_at_the_fermi_level_percent": {"Ge 4p": 46, "Sn 5p": 21, "Ba 5d": 11, "Ge 4s": 8, "Au 5d": 5, "Sn 5s": 2, "the rest": 7}, "states_at_the_fermi_level_per_eV_per_atom_of_its_element": {"Ba 5d": 0.14, "Au 5d": 0.065, "Sn 5s": 0.023, "Sn 5p": 0.25, "Ge 4s": 0.046, "Ge 4p": 0.28}}, "ground_state": {"method": "r²SCAN", "program": "our DFT code", "energy_above_hull_meV_per_atom": 37, "magnetic_order": "none"}, "notes_on_the_results": {"notes": ["Within 1.5 eV of the Fermi level the density of states, per eV and atom and averaged over about 0.1 eV, is highest (0.67) at the upper end of that range. Within 1.5 eV of the Fermi level it is lowest (0.24) at +0.05 eV."]}, "run_times": {"this_property": ["Our DFT code, r²SCAN single point with density of states, 2 runs (5 atoms, 8×8×8 k-mesh, 15×15×15 k-mesh for the density of states): 59 to 61 s each on 4 vCPUs (AMD EPYC).", "Of these, the runs added for the analysis of the shells (methods run: r²SCAN) used 3.9 vCPU-minutes.", "Of these, the runs added for the analysis of the Fermi level (methods run: r²SCAN) used 4.1 vCPU-minutes.", "A calculation may also rest on runs that weren't added for it."]}}